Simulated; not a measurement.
{"formula": "C15H13Cl2NO2", "space_group": "P-1", "property": "orbital make-up of the electronic states", "method": {"name": "r²SCAN+rVV10, with Löwdin's projections of the states", "program": "our DFT code", "known_error": "In our tests on 61 crystals, our DFT code and VASP agreed within 0.05 eV on a centre and 1 point on a share nine times in ten, but another choice of orbitals often changes a share by 10 to 60% of itself, and typically moves a centre by 0.1 eV, or by 0.3 for an early metal's d and 0.7 for a metal's p."}, "notes": ["Our DFT code projects the states on free atoms' orbitals, made orthogonal by Löwdin's method, and our own script averages over energy, so counts and shares are approximate.", "A shell's centre is the mean energy of the middle 80% of its filled states, over all its element's atoms, and its marks are the means around their 10% and 90% points. Its count includes its share of the bonds, so a formally empty shell has one too.", "Energies are from the valence-band top, and states are counted down to −12 eV. A shell may have gaps between its marks, so its centre is a mean and needn't be a level. Weight in a distant band can pull a mark far out, and the centre too.", "The shares of the highest filled and the lowest empty state are means over any states that are degenerate with them. Those within 0.3 eV can differ, since a flatter band nearby can outweigh that state.", "The rest of the states lies in shells that aren't named, such as most elements' outer s, or in no orbital, as between the atoms.", "The remaining notes are on the crystal's structure and ground state.", "In a crystal of molecules, the gap in r²SCAN+rVV10 was typically 35 to 45% narrower than by G₀W₀ in our tests."], "caution": "Some of these results are doubtful; see the notes after them.", "values": {"filled_shells": {"C 2p": {"electrons_per_atom": 2.7, "centre_eV": -5.34, "lower_mark_eV": -9.6, "upper_mark_eV": -1.4}, "H 1s": {"electrons_per_atom": 0.7, "centre_eV": -6.03, "lower_mark_eV": -9.7, "upper_mark_eV": -3.5}, "O 2p": {"electrons_per_atom": 4.4, "centre_eV": -4.65, "lower_mark_eV": -8.4, "upper_mark_eV": -1.9}, "N 2p": {"electrons_per_atom": 3.8, "centre_eV": -5.77, "lower_mark_eV": -10.3, "upper_mark_eV": -0.3}, "Cl 3p": {"electrons_per_atom": 5.0, "centre_eV": -3.74, "lower_mark_eV": -7.0, "upper_mark_eV": -1.9}}, "shares_within_0.3_eV_of_the_valence_band_top_percent": {"C 2p": 62, "N 2p": 30, "Cl 3p": 3, "O 2p": 1, "H 1s": 1, "the rest": 3}, "shares_within_0.3_eV_of_the_conduction_band_bottom_percent": {"C 2p": 85, "H 1s": 3, "Cl 3p": 2, "O 2p": 2, "the rest": 8}, "shares_of_the_highest_filled_state_percent": {"C 2p": 63, "N 2p": 29, "Cl 3p": 4, "H 1s": 1, "the rest": 3}, "shares_of_the_lowest_empty_state_percent": {"C 2p": 83, "O 2p": 3, "H 1s": 3, "Cl 3p": 2, "the rest": 9}}, "structure": {"cell": {"a": 8.272, "b": 9.43, "c": 10.006, "alpha": 114.32, "beta": 102.26, "gamma": 102}, "sites": [["C", "2i", 0.0315, 0.3658, 0.2723], ["C", "2i", 0.0194, 0.1665, 0.7674], ["C", "2i", 0.0308, 0.9168, 0.1526], ["C", "2i", 0.0432, 0.7976, 0.4743], ["C", "2i", 0.1048, 0.6509, 0.4418], ["C", "2i", 0.0948, 0.8788, 0.3804], ["C", "2i", 0.1938, 0.0375, 0.2148], ["C", "2i", 0.259, -0.0014, 0.4393], ["C", "2i", 0.2963, 0.3538, 0.9788], ["C", "2i", 0.3105, 0.0784, 0.3578], ["C", "2i", 0.3316, 0.5135, 0.099], ["C", "2i", 0.3921, 0.2604, 0.0154], ["C", "2i", 0.4648, 0.5247, 0.72], ["C", "2i", 0.4492, 0.5745, 0.2468], ["C", "2i", 0.492, 0.6817, 0.8362], ["H", "2i", 0.0914, 0.3534, 0.3731], ["H", "2i", 0.0561, 0.1174, 0.9613], ["H", "2i", 0.0897, 0.7361, 0.8042], ["H", "2i", 0.1057, 0.8847, 0.5977], ["H", "2i", 0.0987, 0.2405, 0.5524], ["H", "2i", 0.1246, 0.3719, 0.2109], ["H", "2i", 0.1673, 0.3892, 0.8067], ["H", "2i", 0.2324, 0.0978, 0.1493], ["H", "2i", 0.3462, 0.0296, 0.5524], ["H", "2i", 0.3761, 0.4812, 0.6041], ["H", "2i", 0.4394, 0.1698, 0.4034], ["H", "2i", 0.4229, 0.7588, 0.8125], ["H", "2i", 0.4683, 0.6974, 0.335], ["O", "2i", 0.0162, 0.4868, 0.6796], ["O", "2i", 0.2453, 0.6551, 0.5127], ["N", "2i", 0.1782, 0.2965, 0.8309], ["Cl", "2i", 0.2215, 0.6386, 0.0642], ["Cl", "2i", 0.3695, 0.0683, 0.8704]], "relaxed_in": "r²SCAN+rVV10", "starting_structure": "a measured one from the Crystallography Open Database"}, "ground_state": {"method": "r²SCAN+rVV10", "program": "our DFT code", "energy_above_hull_meV_per_atom": 249, "magnetic_order": "none"}, "notes_on_the_results": {"notes": ["What a shell has below the lowest energy that is counted, as in the 2s bands of N, O and F, is left out, so its count can be short. That limit may run through a band here, so the marks and centres of N 2p may depend on it.", "The remaining notes are on the crystal's structure and ground state.", "Its volume ends 6% smaller than in the measured structure from which it began. The calculation leaves out thermal and zero-point expansion."]}, "run_times": {"this_property": ["Our DFT code, r²SCAN+rVV10 single point with density of states (66 atoms, 36 k-points, 392-point k-mesh for the density of states): 4.7 min on 16 vCPUs (Intel Xeon)."]}}